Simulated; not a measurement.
{"formula": "RbNdW2O8", "space_group": "C2/c", "property": "surface energy and band edges", "of": {"face": "(1 1 0)", "termination": "O, with 2 O at 0.22 Å beneath it as cut"}, "method": {"name": "r²SCAN on a slab, with HSE06 for the band edges that are marked so", "program": "our DFT code", "known_error": "In our tests on ten faces, ionisation energies were on average 0.4 eV off in HSE06 and 0.8 in r²SCAN, and up to 1.1 and 1.7 too low (MgO), and seven faces' affinities 0.3 and 0.4 eV off on average, and up to 0.9 and 1.2; the surface energy is untested."}, "notes": ["The band edges are the crystal's own, and leave out the face's states in the gap.", "The cut breaks 7.7 W–O (1.95 to 2.11 Å), 3.9 Nd–O (2.72 Å) and 3.9 Rb–O (2.92 Å) bonds per nm², for the two new faces together.", "The band edges leave out the 4f levels of Nd, which may really lie in the gap and set the ionisation energy or the affinity.", "The slab is bare and stoichiometric. A learned potential (PET-OMat) chose its cut and starting positions, from which r²SCAN relaxed it, with its middle held. A reconstruction may have been missed.", "The values leave out spin–orbit coupling.", "The remaining notes are on the crystal's structure and ground state.", "Nd is calculated as trivalent, with its 4f electrons held in the core, so their moment and levels are left out. Its PAW file is pslibrary's, regenerated with an added f projector that was set by agreement with VASP.", "The gap in r²SCAN is usually too narrow, but the 4f levels that are left out, above all Pr's and Tb's, can really lie inside a wide gap, and make the real one narrower still.", "The ground state's values with spin–orbit coupling are our DFT code's without it, plus the changes that VASP finds in r²SCAN, since our DFT code can't add it with our PAW files that hold 4f electrons in the core."], "caution": "Some of these results are doubtful; see the notes after them.", "values": {"surface_energy_J_per_m2": 0.7, "ionisation_energy_eV": 7.53, "electron_affinity_eV": 3.3, "ionisation_energy_hse06_eV": 8.27, "electron_affinity_hse06_eV": 2.97, "gap_at_face_eV": 3.71, "filled_surface_states_above_valence_top_eV": 0.53, "tensile_surface_stress_averaged_over_directions_N_per_m": 1.2, "outer_atoms_move_out_from_slab_middle_A": {"O": 0.06}}, "structure": {"cell": {"a": 10.822, "b": 10.681, "c": 7.685, "beta": 130.58}, "sites": [["Rb", "4e", 0, 0.1974, 0.25], ["Nd", "4e", 0, 0.7729, 0.25], ["W", "8f", 0.1921, 0.4992, 0.7325], ["O", "8f", 0.0249, 0.3947, 0.9757], ["O", "8f", 0.132, 0.0751, 0.6926], ["O", "8f", 0.1869, 0.4302, 0.4366], ["O", "8f", 0.2326, 0.1563, 0.137]], "relaxed_in": "r²SCAN", "starting_structure": "a calculated one from the Materials Project", "slab": {"atoms": 72, "thickness_A": 19.5, "surface_cell": {"a": 7.69, "b": 7.6, "gamma": 62.4}}}, "ground_state": {"method": "r²SCAN", "program": "our DFT code", "energy_above_hull_meV_per_atom": 0, "magnetic_order_without_4f_moments": "none"}, "notes_on_the_results": {"notes": ["The surface stress isn't converged with thickness: a thinner slab gives 0.9 N/m."]}, "run_times": {"this_property": ["The learned potential PET-OMat, first guess at the structure, which DFT may not use (24 atoms): 19 s on 4 vCPUs (Intel Xeon).", "The learned potential PET-OMat, screening and relaxations of candidate slabs, 3 runs (at most 128 atoms): from 2.4 min (1 face) to 15 min (12 faces) on 16 vCPUs, summing to 23 min.", "Our DFT code, r²SCAN relaxation in a fixed cell, 5 runs (9 k-points, cell with vacuum): from 52 s (72 atoms, 8 steps) to 2.5 min (48 atoms, 13 steps) on 16 vCPUs (Intel Xeon), summing to 7.8 min.", "Our DFT code, r²SCAN relaxation in a fixed cell (48 atoms, 9 k-points, cell with vacuum, 8 steps): 5 s on one H100 GPU.", "Our DFT code, r²SCAN single point, 8 runs (cell with vacuum): from 15 s (48 atoms, 4 k-points) to 57 s (72 atoms, 9 k-points) on 16 vCPUs (Intel Xeon), summing to 3.8 min.", "Our DFT code, r²SCAN single point, 4 runs: from 12 s (24 atoms, 45 k-points) to 93 s (48 atoms, 9 k-points, cell with vacuum) on 4 vCPUs, summing to 2.5 min.", "Our DFT code, r²SCAN single point with band energies, 3 runs (72 atoms, 9 k-points, bands at 20 k-points, cell with vacuum): 72 to 97 s each on 16 vCPUs (Intel Xeon), summing to 4.0 min.", "Our DFT code, r²SCAN single point with band energies, 2 runs (24 atoms, bands at 1 k-point): 23 s (16 k-points) and 26 s (3×3×3 k-mesh) on 4 vCPUs (Intel Xeon).", "Our DFT code, HSE06 single point with band energies (24 atoms, 16 k-points, bands at 4 k-points): 1.9 min on 16 vCPUs (Intel Xeon).", "Our DFT code, HSE06 single point, 3 runs (48 atoms, 4 k-points, cell with vacuum): 13 to 25 min each on 16 vCPUs (Intel Xeon), summing to 51 min.", "Together these used 24 vCPU-hours and 5 s of an H100.", "These runs were for 3 cuts of its faces together."]}}